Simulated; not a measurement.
{"formula": "Ti2(PO4)2(SO4)", "space_group": "Cc", "property": "electric field gradients and quadrupole couplings", "method": {"name": "r²SCAN", "program": "dft", "known_error": "In our tests on 74 crystals, 83 quadrupole couplings of various elements lay typically 10% from the measured ones, and within 25% four times in five, though small ones can be far off."}, "notes": ["The gradients are for atoms at rest. Vzz is the tensor's principal value of largest size. A coupling is the size of eQVzz/h, for the isotope's tabulated quadrupole moment Q (Stone, IAEA, INDC(NDS)-0833, 2021). A site's number counts its element's sites in the structure's order.", "The remaining notes are on the crystal's structure and ground state.", "In a wide-gap oxide of Ti, V, Nb, Ta, Mo or W, the gap in r²SCAN is typically 0 to 15% below the measured edge of absorption, by our tests."], "values": {"sites": {"Ti1": {"Vzz_1e21_V_per_m2": -3.26, "asymmetry": 0.34, "Vzz_axis": "towards a neighbouring O", "isotope": "49Ti", "quadrupole_coupling_size_MHz": 19.4, "highest_NQR_line_MHz": 4.12}, "Ti2": {"Vzz_1e21_V_per_m2": 5.71, "asymmetry": 0.15, "Vzz_axis": "towards a neighbouring O", "isotope": "49Ti", "quadrupole_coupling_size_MHz": 34.1, "highest_NQR_line_MHz": 7.29}, "P1": {"Vzz_1e21_V_per_m2": -1.3, "asymmetry": 0.06}, "P2": {"Vzz_1e21_V_per_m2": 0.81, "asymmetry": 0.33}, "S": {"Vzz_1e21_V_per_m2": -1.34, "asymmetry": 0.55, "isotope": "33S", "quadrupole_coupling_size_MHz": 2.24, "highest_NQR_line_MHz": 1.18}, "O1": {"Vzz_1e21_V_per_m2": 9.58, "asymmetry": 0.07, "isotope": "17O", "quadrupole_coupling_size_MHz": 5.93, "highest_NQR_line_MHz": 1.78}, "O2": {"Vzz_1e21_V_per_m2": 9.43, "asymmetry": 0.01, "isotope": "17O", "quadrupole_coupling_size_MHz": 5.84, "highest_NQR_line_MHz": 1.75}, "O3": {"Vzz_1e21_V_per_m2": 14.6, "asymmetry": 0.02, "isotope": "17O", "quadrupole_coupling_size_MHz": 9.04, "highest_NQR_line_MHz": 2.71}, "O4": {"Vzz_1e21_V_per_m2": 9.76, "asymmetry": 0.02, "isotope": "17O", "quadrupole_coupling_size_MHz": 6.04, "highest_NQR_line_MHz": 1.81}, "O5": {"Vzz_1e21_V_per_m2": 9.67, "asymmetry": 0.15, "isotope": "17O", "quadrupole_coupling_size_MHz": 5.99, "highest_NQR_line_MHz": 1.79}, "O6": {"Vzz_1e21_V_per_m2": 9.57, "asymmetry": 0.12, "isotope": "17O", "quadrupole_coupling_size_MHz": 5.92, "highest_NQR_line_MHz": 1.77}, "O7": {"Vzz_1e21_V_per_m2": 9.37, "asymmetry": 0.11, "isotope": "17O", "quadrupole_coupling_size_MHz": 5.8, "highest_NQR_line_MHz": 1.74}, "O8": {"Vzz_1e21_V_per_m2": 9.31, "asymmetry": 0.14, "isotope": "17O", "quadrupole_coupling_size_MHz": 5.76, "highest_NQR_line_MHz": 1.72}, "O9": {"Vzz_1e21_V_per_m2": 9.36, "asymmetry": 0.1, "isotope": "17O", "quadrupole_coupling_size_MHz": 5.79, "highest_NQR_line_MHz": 1.74}, "O10": {"Vzz_1e21_V_per_m2": 14.3, "asymmetry": 0.12, "isotope": "17O", "quadrupole_coupling_size_MHz": 8.83, "highest_NQR_line_MHz": 2.64}, "O11": {"Vzz_1e21_V_per_m2": 14.2, "asymmetry": 0.04, "isotope": "17O", "quadrupole_coupling_size_MHz": 8.81, "highest_NQR_line_MHz": 2.64}, "O12": {"Vzz_1e21_V_per_m2": 14.2, "asymmetry": 0.08, "isotope": "17O", "quadrupole_coupling_size_MHz": 8.81, "highest_NQR_line_MHz": 2.64}}}, "structure": {"cell": {"a": 14.789, "b": 8.528, "c": 8.81, "beta": 124.61}, "sites": [["Ti", "4a", 0, 0.2379, 0], ["Ti", "4a", 0.2217, 0.2526, 0.6522], ["P", "4a", 0.1106, 0.0309, 0.8253], ["P", "4a", 0.2507, 0.3929, 0.3306], ["S", "4a", 0.4645, 0.1032, 0.8201], ["O", "4a", 0.0404, 0.1354, 0.8626], ["O", "4a", 0.0285, 0.0678, 0.1553], ["O", "4a", 0.065, 0.3267, 0.4776], ["O", "4a", 0.1443, 0.3214, 0.169], ["O", "4a", 0.1859, 0.0738, 0.4898], ["O", "4a", 0.1778, 0.1346, 0.7841], ["O", "4a", 0.2603, 0.3678, 0.5113], ["O", "4a", 0.2504, 0.4298, 0.8008], ["O", "4a", 0.3486, 0.3174, 0.3429], ["O", "4a", 0.3726, 0.1761, 0.8177], ["O", "4a", 0.4625, 0.0664, 0.3444], ["O", "4a", 0.4525, 0.1305, 0.646]], "relaxed_in": "r²SCAN", "starting_structure": "a calculated one from the Materials Project"}, "ground_state": {"method": "r²SCAN", "program": "dft", "energy_above_hull_meV_per_atom": 0, "magnetic_order": "none"}, "run_times": {"this_property": ["r²SCAN single point with electric field gradients (34 atoms, 100 k-points): 26 s on 16 vCPUs (AMD EPYC)."]}}